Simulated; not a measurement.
{"formula": "Cr2NiRh5", "space_group": "I4/mmm", "property": "optical response and colour of a metal", "method": {"name": "r²SCAN", "program": "dft", "known_error": "In our tests on 21 metals, its reflectance near 633 nm missed the measured one by 4 percentage points in the median, but by 19 to 28 in copper, TiN and AuAl₂, and in an earlier test by 38 in VN."}, "notes": ["The spectrum is that of independent particles, without local fields or spin–orbit coupling. The free electrons' damping isn't calculated, but taken as 0.1 eV. The transitions between bands are smeared by 0.1 eV, and their lifetimes, which would smooth peaks and dips, are left out.", "A reflectance is a flat surface's at normal incidence, and the colour is that of its mirror reflection in daylight. They and ε are means over polarisations. The film is free-standing and has that mean ε, and the sunlight is AM1.5G. The sphere is far smaller than the wavelength, and a value for a range is a mean over photon energy.", "These are the figures of the magnetic order that is given, and can change much with that order. The plasma energy and colour can be far off if the moments are false.", "The lowest plasmon is taken as the first energy at which ε₁ rises through zero with an ε₂ under 2, or under 5 if that zero is sharp. The strongest peak of energy loss can lie far higher. Over 8 eV ε₁ often grazes zero, so the plasmon can be many eV wide, and another zero could have counted. Its energy hasn't been tested against measurement.", "The remaining notes are on the crystal's structure and ground state.", "r²SCAN puts the magnetic metals Cr, Fe and Co too low in energy beside many of their compounds, so one that has been made can seem unstable, most of all where that element is among its competing phases.", "r²SCAN can give a metal moments that are too large, or that the real one lacks, and can choose the wrong order."], "caution": "The crystal's structure or ground state is in some doubt; see the notes after the results.", "structure": {"cell": {"a": 5.342, "c": 7.436}, "sites": [["Cr", "4c", 0, 0.5, 0], ["Ni", "2a", 0, 0, 0], ["Rh", "2b", 0, 0, 0.5], ["Rh", "8f", 0.25, 0.25, 0.25]], "relaxed_in": "r²SCAN", "starting_structure": "a calculated one from the Alexandria database"}, "values": {"unscreened_plasma_energy_of_free_electrons_eV": 6.43, "least_unscreened_plasma_energy_over_polarisations_eV": 6.27, "polarisation_of_plasmon_and_onset": "none, as they are those of the mean ε", "lowest_plasmon_eV": 9.24, "interband_onset_eV": null, "reflectance_percent": {"450 nm": 69, "550 nm": 67, "633 nm": 69, "650 nm": 68}, "permittivity_at_633_nm": {"ε1": -12, "ε2": 36}, "interband_ε2": {"0.5 eV": 108, "0.75 eV": 59, "1 eV": 41, "1.25 eV": 40, "1.5 eV": 40, "2 eV": 35, "3 eV": 21, "5 eV": 5.1}, "plasmonic_quality_−ε1/ε2_at_633_nm": 0.33, "colour_CIELAB": {"L*": 86, "a*": 1, "b*": -1, "C*": 1}, "sunlight_absorbed_by_an_opaque_piece_percent": 28, "daylight_through_a_10_nm_film_percent": 12, "width_of_hyperbolic_range_eV": 0.0, "absorption_of_a_small_sphere_in_water_um2_per_um3": {"400 to 700 nm": 8.6, "700 to 1350 nm": 3.1}, "mean_interband_ε2_from_800_to_2500_nm": 52}, "ground_state": {"method": "r²SCAN", "program": "dft", "energy_above_hull_meV_per_atom": 31, "magnetic_order": "ferrimagnetic", "kind_of_order_is_decided_in_this_method": false}, "notes_on_the_results": {"notes": ["The free electrons' plasma energy is 6.43 eV (6.5 across c and 6.3 along c). With the transitions between bands, the lowest plasmon lies at 9.24 eV, where the mean ε₁ rises through zero and ε₂, with the free electrons' part, is 1.7.", "The mean ε₂ of the transitions between bands is already over 1 at 0.3 eV, the lowest energy that is looked at, so no onset is given. A clear window, in which it stays under 1 just above the plasmon, is looked for only where the plasmon lies under 5 eV.", "The absorption of a small sphere of it in water has no strong, clear peak between 0.5 and 5 eV, but rises to 83 μm² per μm³ by 5 eV. The sphere's plasmon needs ε₁ near −3.5 and a small ε₂.", "The remaining notes are on the crystal's structure and ground state.", "The magnetic order is undecided, since the lowest states are too close to rank with confidence."]}, "run_times": {"this_property": ["r²SCAN single point with independent-particle optics (8 atoms, 10×10×10 k-mesh, 146 bands, k·p interpolation between the k-points, spin-polarised): 4.1 min on 4 vCPUs (AMD EPYC)."]}}